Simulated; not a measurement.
{"formula": "Na2PaMoO6", "space_group": "C2/m", "property": "effective masses", "method": {"name": "r²SCAN without spin–orbit coupling or phonons, as the bare bands' conductivity masses, averaged over each edge's carriers at 300 K", "program": "The DFT code and BoltzTraP2 26.3.1", "known_error": "We have no test on magnets or on bands as narrow as its holes', whose masses depend strongly on the functional, and whose real carriers often hop as small polarons."}, "notes": ["A carrier's mass is the harmonic mean over directions.", "The distance to the next band is the least at one k-point, among the states within 0.1 eV of the edge.", "The masses are averaged over magnetic domains.", "The moments are held in their order, which a real crystal may have lost at 300 K. Another order, even of nearly the same energy, can halve or double a heavy mass.", "Values are capped at 50 mₑ. A heavier mass is only rough, and the interpolation's noise can make it far too light.", "In reality an actinide's 5f bands are much changed by spin–orbit coupling and by correlation, which are left out, so the figures for any edge that is made of them are only a rough guide.", "The remaining notes are on the crystal's structure and ground state.", "Few compounds of Pa have been made, so a missing competing phase is likelier than usual.", "r²SCAN can choose the wrong magnetic order, or give one to a crystal that really has none."], "caution": "Some of these results are doubtful; see the notes after them.", "values": {"electron_mass_mₑ": 2.2, "electron_masses_by_direction_mₑ": {"at 3° from the normal to the bc plane": 1.7, "along b": 2.4, "at 3° from c": 2.7}, "electron_density_of_states_mass_mₑ": 2.6, "effective_density_of_conduction_states_at_300_K_per_cm3": 1.1e+20, "distance_to_the_next_conduction_band_of_its_spin_eV": 0.09, "hole_mass_mₑ": 7.9, "hole_masses_by_direction_mₑ": {"along b": 4.6, "along c": 6.7, "normal to the bc plane": "over 50"}, "hole_density_of_states_mass_mₑ": 13, "effective_density_of_valence_states_at_300_K_per_cm3": 1.1e+21, "distance_to_the_next_valence_band_of_its_spin_eV": 2.09}, "structure": {"cell": {"a": 9.78, "b": 5.793, "c": 5.642, "beta": 125.21}, "sites": [["Na", "4i", 0.2521, 0, 0.7767], ["Pa", "2a", 0, 0, 0], ["Mo", "2d", 0, 0.5, 0.5], ["O", "4i", 0.2742, 0, 0.3772], ["O", "8j", 0.055, 0.257, 0.7965]], "relaxed_in": "r²SCAN", "starting_structure": "a calculated one from the Alexandria database"}, "ground_state": {"method": "r²SCAN", "program": "dft", "energy_above_hull_meV_per_atom": 116, "magnetic_order": "antiferromagnetic"}, "notes_on_the_results": {"notes": ["Holes: 4.62 mₑ along b, 6.71 along c and 64 normal to the bc plane, with a harmonic mean of 7.88. Their density-of-states mass, with all bands and valleys, is 12.5 mₑ. At the edge's own wavevector, the next band of its spin lies 2.29 eV lower. Among the states within 0.1 eV of the edge, that vertical distance falls to about 2.09 eV.", "The gap of these bands, 0.46 eV, is well under HSE06's, 1.69, but HSE06 can overstate the gaps of such compounds, so either may be the nearer.", "The real crystal may be a metal, without these band edges.", "The magnetic cell is twice as large as the crystal's primitive cell. That folds the bands, so the next band can be the same one, brought from another wavevector.", "The remaining notes are on the crystal's structure and ground state.", "Without a U, the gap in r²SCAN of a compound with moments on an open d shell can be several times too narrow."]}, "run_times": {"this_property": ["r²SCAN single point with band energies, 5 runs (20 atoms, 360 k-points, spin-polarised): from 71 s (bands at 307 k-points) to 2.6 min (bands at 320 k-points) on 16 vCPUs, summing to 8.1 min.", "BoltzTraP2, band interpolation and Boltzmann transport (20 atoms, 8 bands, 641 irreducible k-points): 7 s on 4 vCPUs (AMD EPYC).", "Together these used 2.2 vCPU-hours."]}}